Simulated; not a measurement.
{"formula": "Sr5Ge3", "space_group": "I4/mcm", "property": "surface energy and work function", "of": {"face": "(1 0 1)", "termination": "half a plane of Sr, with Sr at 0.29 Å and Ge at 0.82 Å beneath it as cut"}, "method": {"name": "r²SCAN on a slab", "program": "dft", "known_error": "In our r²SCAN tests, work functions were 0.2 eV too low on average and up to 0.7 (37 faces of 16 crystals), and five elements' mean surface energies within 21% of measurement; compounds' are untested."}, "notes": ["The surface stress is rough: in our test on one face of a metal, it went from 0.8 to 1.9 N/m with the mesh and the thickness.", "The cut leaves half of one plane on each side, and a face that ends in a whole plane can have very different values.", "The cut breaks 15.2 Sr–Ge (3.29 to 3.95 Å), 11.0 Sr–Sr (3.72 to 4.15 Å) and 1.4 Ge–Ge (2.61 Å) bonds per nm², for the two new faces together.", "The slab is bare and stoichiometric. A learned potential (PET-OMat) chose its cut and starting positions, from which r²SCAN relaxed it. A reconstruction may have been missed, and no other thickness was tried."], "caution": "Some of these results are doubtful; see the notes after them.", "values": {"surface_energy_J_per_m2": 0.7, "work_function_eV": 2.59, "tensile_surface_stress_averaged_over_directions_N_per_m": 0.5, "outer_atoms_move_out_from_slab_middle_A": {"Sr": 0.12}}, "structure": {"cell": {"a": 8.159, "c": 15.805}, "sites": [["Sr", "4c", 0, 0, 0], ["Sr", "16l", 0.1797, 0.6797, 0.1393], ["Ge", "4a", 0, 0, 0.25], ["Ge", "8h", 0.387, 0.887, 0]], "relaxed_in": "r²SCAN", "starting_structure": "a measured one from the Crystallography Open Database", "slab": {"atoms": 64, "thickness_A": 14.5, "surface_cell": {"a": 9.78, "b": 15.13, "gamma": 101.4}}}, "ground_state": {"method": "r²SCAN", "program": "dft", "energy_above_hull_meV_per_atom": 7, "magnetic_order": "none"}, "notes_on_the_results": {"notes": ["Relaxing moves Sr atoms by up to 1.8 Å, so the values are of a face that has rearranged, and may no longer end as it was cut.", "Another cut of this face gives 0.71 J/m², as the mean of its two sides."]}, "run_times": {"this_property": ["The learned potential PET-OMat, first guess at the structure, which DFT may not use (16 atoms): 10 s on 4 vCPUs (AMD EPYC).", "The learned potential PET-OMat, screening and relaxations of candidate slabs, 3 runs (at most 112 atoms): from 50 s (1 face) to 3.7 min (14 faces) on 16 vCPUs, summing to 6.4 min.", "r²SCAN relaxation in a fixed cell, 6 runs (cell with vacuum): from 37 s (32 atoms, 25 k-points, 5 steps) to 3.2 min (64 atoms, 12 k-points, 8 steps) on 16 vCPUs (AMD EPYC), summing to 11 min.", "r²SCAN single point, 10 runs: from 36 s (16 atoms, 441 k-points) to 2.6 min (32 atoms, 42 k-points, cell with vacuum) on 16 vCPUs (AMD EPYC), summing to 14 min.", "Together these used 8.6 vCPU-hours.", "These runs were for 6 cuts of its faces together."]}}